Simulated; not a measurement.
{"formula": "HfTiIr2Sb2", "space_group": "Pm", "property": "spin–orbit splittings at the band edges", "method": {"name": "r²SCAN with spin–orbit coupling", "program": "dft", "known_error": "In our tests on 11 semiconductors with no atom heavier than tellurium, r²SCAN's split-off energies were typically 5% under the measured ones (in Carrier and Wei, arXiv:cond-mat/0403409), while its gaps are usually too narrow, and its spin splittings have had only one test against measurement (Sakano et al., arXiv:1205.3005)."}, "notes": ["The bands, and so the gap, were made self-consistent with spin–orbit coupling, with no atom moved.", "Coordinates of k are in the reciprocal axes of the conventional cell.", "The remaining notes are on the crystal's structure and ground state.", "With spin–orbit coupling a gap in r²SCAN is usually too narrow, so it needn't be nearer the real one than the gap without."], "caution": "The crystal's structure or ground state is in some doubt; see the notes after the results.", "values": {"r²SCAN_gap_without_the_coupling_eV": 1.19, "r²SCAN_gap_with_the_coupling_eV": 1.05, "valence_top_at": "Γ", "conduction_bottom_at": "zone-boundary point k = (0, 0.5, 0.5)", "valence_spin_splitting_meV": 0, "conduction_spin_splitting_meV": 0, "conduction_spin_splitting_coefficient_α_eV_Å": "under 0.05"}, "structure": {"cell": {"a": 8.796, "b": 4.401, "c": 13.192, "beta": 109.47}, "sites": [["Hf", "1a", 0, 0, 0], ["Hf", "1a", 0.2501, 0, 0.4972], ["Hf", "1a", 0.5019, 0, 0], ["Hf", "1b", 0.1236, 0.5, 0.7471], ["Ti", "1a", 0.7497, 0, 0.4988], ["Ti", "1b", 0.3764, 0.5, 0.25], ["Ti", "1b", 0.6264, 0.5, 0.7487], ["Ti", "1b", 0.8756, 0.5, 0.25], ["Ir", "1a", 0.0564, 0, 0.6201], ["Ir", "1a", 0.3158, 0, 0.1277], ["Ir", "1a", 0.5664, 0, 0.6239], ["Ir", "1a", 0.8145, 0, 0.129], ["Ir", "1b", 0.1873, 0.5, 0.3703], ["Ir", "1b", 0.4412, 0.5, 0.8718], ["Ir", "1b", 0.6867, 0.5, 0.3743], ["Ir", "1b", 0.933, 0.5, 0.8727], ["Sb", "1a", 0.126, 0, 0.249], ["Sb", "1a", 0.3771, 0, 0.7466], ["Sb", "1a", 0.6268, 0, 0.2528], ["Sb", "1a", 0.8721, 0, 0.7476], ["Sb", "1b", 0.2516, 0.5, 0.0005], ["Sb", "1b", 0.5031, 0.5, 0.4989], ["Sb", "1b", 0.7514, 0.5, 0.0018], ["Sb", "1b", 0.9957, 0.5, 0.4948]], "relaxed_in": "r²SCAN", "starting_structure": "a calculated one from the Open Quantum Materials Database"}, "ground_state": {"method": "r²SCAN", "program": "dft", "energy_above_hull_meV_per_atom": 8, "magnetic_order": "none"}, "notes_on_the_results": {"notes": ["Without the coupling, the valence edge at Γ has three levels within 2.1 meV. With it, the second pair of levels there lies 1.4 meV lower than the first, and the third 455 meV lower. The closest fit to one threefold level has a split-off energy of 454 meV. That doesn't count as a value, since without the coupling another level lies 343 meV lower, and the coupling here may be strong enough to mingle the two.", "Without the coupling, the conduction edge isn't a threefold level that lies clear of the other bands, so it gets no split-off energy.", "Spins at the valence edge: the band's two branches lie within 1 meV of each other. At Γ the level is fourfold, or nearly, so no one linear coefficient describes it. In the directions that were tried, a step of 0.004 Å⁻¹ parts the two levels nearest the gap as an α of up to 0.08 eV Å would, which doesn't count.", "Spins at the conduction edge: the band's two branches lie within 1 meV of each other. Near the zone-boundary point k = (0, 0.5, 0.5) they have no splitting that is linear in k, or one with a coefficient under 0.05 eV Å. The fit gives about 0.037, which is too small to be resolved here.", "The remaining notes are on the crystal's structure and ground state.", "The ground state's band edges weren't searched for again with spin–orbit coupling, so its gap with that may be too wide.", "Without spin–orbit coupling, a narrow gap in r²SCAN of a compound of Sb, Te, Hg or Tl can be too wide as well as too narrow."]}, "run_times": {"this_property": ["r²SCAN+SOC single point with band energies (24 atoms, 18 k-points, with a search for the band edges over many further k-points): 3.1 min on 16 vCPUs (AMD EPYC)."]}}